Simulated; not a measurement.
{"material": "amorphous Al₂O₃", "defect": "As in place of Al", "method": "These results are calculated by density functional theory, in the hybrid HSE06 unless a key names another functional. The film is modelled by 6 periodic cells, with no surface, which were chosen from 8 for a low energy and a wide gap. First the learned potential PET-MAD-S 1.6 quenched them from the melt at about 60 K/ps, with springs to keep hot anions from pairing. r²SCAN then aged each by keeping whichever of over 100 local disturbances lowered it, and r²SCAN+rVV10 relaxed it to zero stress. Plain r²SCAN then relaxed its atoms once more. Each site is a random Al atom of a cell. The film only relaxes about the defect, and isn't melted or annealed with it, so an impurity that was there during growth may be bonded otherwise. Our plane-wave PAW DFT code relaxed each charge at fixed volume and spin, first in r²SCAN (500 eV) from distorted starts and from the neighbouring charges' structures, and then in HSE06 (450 eV) from the best of those, at the k-point (¼, ¼, ¼), with Γ too for the band edges. Spin–orbit coupling and zero-point motion are left out. Charged cells have Kumagai and Oba's correction, and vertical levels that of Gake et al., both in our own code, with the film's dielectric constants from perturbation theory in r²SCAN, at Γ in one to three of its cells.", "known_error": "In our tests, mostly on vacancies, H and main-group guests in oxides and nitrides, a site's thermodynamic level in HSE06 moved by 0.05 eV in VASP at the same structures (root mean square), by 0.2 in a cell four times as large, and by 0.2 with 60% more starts, which moved a mean of six sites by 0.1. Most hardly moved, and a few by 1 eV or more. Those starts moved HSE06's vertical levels by 0.4 eV, and formation energies in both HSE06 and r²SCAN by 0.2, apart from two sites in Si₃N₄. Where we compared them, HSE06's gaps of such cells lay from about 1.5 eV under measured ones (SiO₂ and AlN) to about 1 over (Nb₂O₅), so whether a level near an edge is in a real film's gap isn't settled.", "check_against_measurements": "In HSE06, eleven vertical levels in amorphous oxides were 0.9 eV from measured absorption, photoemission and detrapping energies (root mean square), which misses our bar of 0.6, though an absorption also has the attraction that these leave out. The error in a change was 1.2 eV, against 2.1 for predicting none. HSE06's thermodynamic levels in two silicate glasses failed against redox potentials in melts: under 80% of pairs were in order, and changes were worse than predicting none. A melt compensates each charge and these cells don't, and the errors follow the defect's charge, by about 1 eV for each unit.", "definitions": "A level is the Fermi level at which two relaxed charges are equal in energy, whatever barrier lies between them. A vertical level keeps the atoms of its first charge, and has no attraction between electron and hole. Each method's edges are its own highest filled and lowest empty levels of the same cell with nothing added. They can be tail states, and they and the film's own traps can lie on the miscoordinated atoms that a fast quench leaves. U is the level at which a charge gains an electron less that at which it loses one. It is given only at sites where every carrier is on or beside the defect, and the spin on the As changes in both steps with no bond between anions made or broken, so its mean needn't be the difference of the mean levels. A carrier counts as spread if under about half of it lies in a sphere of 15 atoms' volume. So small a cell can't hold a shallow, hydrogen-like state. A state with no unpaired electron is spin-restricted. Each method has its own state of each charge, which is the lowest that it found, except that one with a spread carrier has to be 0.7 eV lower to count, and one with a carrier trapped elsewhere 0.5 eV. Charges that weren't tried can be lower, as the film itself can trap further carriers. A bond is any contact within 0.45 Å of the covalent radii's sum that no third atom bridges at over 80°. Formation energies have the Fermi level at the method's own valence edge, and exchange atoms with black As and fcc Al. They leave out what the glass itself gained, where undoing the defect shows a gain. If the As held all the change, its formal valence would be the charge plus 3. An atom's spin or share is that in its Voronoi cell.", "charges_tried": ["+2", "+1", "0", "−1"], "site": "2 of 6", "place_angstrom": [1.35, 7.0, 5.89], "bonds_of_the_Al_that_was_there_in_r2scan": "O at 1.77, O at 1.81, O at 1.83, O at 1.88, O at 1.89 Å", "the_host_cells_atoms_by_number_of_bonds_in_r2scan": {"Al": {"4": 15, "5": 23, "6": 6}, "O": {"3": 53, "4": 13}}, "structure_before_relaxing_made_from_the_r2scan_host": {"lattice_angstrom": [[10.613, 0.201, -0.081], [0.205, 10.437, 0.081], [-0.082, 0.079, 10.507]], "positions_angstrom": {"Al1": [0.09, 1.56, 0.84], "Al2": [10.36, 4.73, 2.03], "Al3": [6.08, 9.12, 5.41], "Al4": [9.08, 7.19, 0.72], "Al5": [10.92, 10.19, 6.19], "Al6": [1.1, 4.56, 4.69], "Al7": [6.62, 8.23, 0.24], "Al8": [9.06, 8.56, 5.36], "Al9": [1.17, 6.33, 0.69], "Al10": [4.14, 3.89, 6.07], "Al11": [7.08, 5.2, 1.77], "Al12": [8.58, 2.74, 2.85], "Al13": [2.58, 0.48, 10.49], "Al14": [9.51, 4.34, 10.03], "Al15": [2.22, 7.5, 3.26], "Al16": [2.23, 0.08, 2.8], "Al17": [2.49, 2.92, 2.47], "Al18": [5.13, 1.25, 6.06], "Al19": [7.21, 7.86, 8.08], "Al20": [0.53, 5.56, 7.91], "Al21": [8.42, 10.6, 7.16], "Al22": [1.73, 3.21, 9.79], "Al23": [7.7, 0.56, 4.2], "Al24": [4.94, 3.39, 0.65], "Al25": [4.23, 6.46, 1.15], "Al26": [4.42, 6.78, 4.52], "Al27": [8.57, 10.39, 1.24], "Al28": [3.4, 0.84, 7.99], "Al29": [3.11, 9.39, 5.75], "Al30": [7.22, 7.48, 3.51], "Al31": [3.38, 5.25, 9.05], "Al32": [4.31, 8.61, 8.99], "Al33": [5.32, 0.55, 1.58], "Al34": [9.28, 2.84, 5.79], "Al35": [0.6, 8.96, 0.97], "Al36": [8.89, 1.88, 8.99], "Al37": [0.77, 8.59, 8.83], "Al38": [8.07, 4.79, 7.88], "Al39": [5.87, 0.5, 9.29], "Al40": [1.98, 2.05, 5.36], "Al41": [5.67, 2.74, 3.42], "Al42": [5.21, 6.2, 7.2], "Al43": [8.29, 5.3, 4.63], "O44": [8.32, 8.74, 7.01], "O45": [2.55, 9.13, 3.89], "O46": [5.61, 7.96, 4.1], "O47": [4.9, 7.86, 0.37], "O48": [7.68, 9.16, 4.2], "O49": [2.32, 1.61, 3.64], "O50": [1.3, 4.11, 2.92], "O51": [4.42, 4.56, 7.69], "O52": [2.65, 3.84, 5.13], "O53": [8.09, 3.51, 9.12], "O54": [4.93, 5.49, 5.53], "O55": [3.56, 0.18, 1.6], "O56": [6.92, 5.65, 3.52], "O57": [7.93, 7.68, 9.81], "O58": [6.89, 6.04, 7.9], "O59": [4.64, 10.19, 5.4], "O60": [0.76, 0.08, 1.77], "O61": [8.58, 7.0, 4.72], "O62": [9.1, 1.82, 7.19], "O63": [3.36, 1.94, 6.51], "O64": [9.35, 4.43, 3.54], "O65": [6.83, 9.94, 0.89], "O66": [7.57, 0.63, 8.7], "O67": [8.4, 4.39, 6.17], "O68": [5.33, 2.82, 5.15], "O69": [6.1, 9.01, 8.99], "O70": [10.71, 7.76, 10.08], "O71": [4.14, 6.87, 8.51], "O72": [3.13, 7.54, 5.64], "O73": [3.75, 6.57, 2.88], "O74": [10.49, 2.8, 9.6], "O75": [10.85, 8.54, 5.49], "O76": [1.85, 2.16, 0.93], "O77": [9.48, 8.92, 1.32], "O78": [8.15, 2.31, 4.53], "O79": [1.4, 6.33, 4.22], "O80": [1.78, 4.55, 8.55], "O81": [2.77, 6.14, 10.64], "O82": [0.5, 5.4, 6.19], "O83": [0.35, 2.83, 5.37], "O84": [1.73, 7.82, 1.67], "O85": [5.88, 7.9, 6.69], "O86": [1.59, 0.27, 5.76], "O87": [7.36, 7.29, 1.71], "O88": [10.36, 6.49, 1.81], "O89": [0.6, 4.6, 0.35], "O90": [8.48, 0.91, 2.59], "O91": [5.16, 1.19, 7.84], "O92": [9.6, 5.42, 8.55], "O93": [9.32, 0.88, 0.03], "O94": [9.36, 10.47, 5.44], "O95": [4.26, 3.12, 2.33], "O96": [1.21, 7.22, 7.77], "O97": [6.96, 3.41, 2.33], "O98": [9.81, 3.02, 1.61], "O99": [6.74, 0.37, 5.86], "O100": [2.28, 1.61, 9.1], "O101": [5.49, 5.13, 0.93], "O102": [5.94, 1.0, 3.18], "O103": [5.6, 1.76, 0.26], "O104": [8.56, 5.19, 0.74], "O105": [3.3, 9.5, 7.62], "O106": [3.5, 3.78, 10.14], "O107": [4.25, 10.33, 9.73], "O108": [1.6, 9.6, 10.1], "O109": [10.49, 9.99, 7.86], "As110": [1.35, 7.0, 5.89]}}, "gap_in_hse06_ev": 5.55, "gap_in_r2scan_ev": 4.45, "levels": [{"charges": "+2/+1", "above_valence_edge_in_hse06_ev": 3.23, "below_conduction_edge_in_hse06_ev": 2.33, "above_valence_edge_in_r2scan_ev": 2.22}, {"charges": "+1/0", "above_valence_edge_in_hse06_ev": 2.08, "below_conduction_edge_in_hse06_ev": 3.48, "above_valence_edge_in_r2scan_ev": 1.23}, {"charges": "0/−1", "above_valence_edge_in_hse06_ev": 4.47, "below_conduction_edge_in_hse06_ev": 1.08, "above_valence_edge_in_r2scan_ev": 3.56}, {"charges": "+2/0", "above_valence_edge_in_hse06_ev": 2.65, "below_conduction_edge_in_hse06_ev": 2.9, "above_valence_edge_in_r2scan_ev": 1.73}], "vertical_levels": [{"from_charge": "+1", "to_charge": "+2", "above_valence_edge_in_hse06_ev": 0.53, "below_conduction_edge_in_hse06_ev": 5.02}, {"from_charge": "+1", "to_charge": "0", "above_valence_edge_in_hse06_ev": 4.48, "below_conduction_edge_in_hse06_ev": 1.07}, {"from_charge": "0", "to_charge": "+1", "above_valence_edge_in_hse06_ev": 0.16, "below_conduction_edge_in_hse06_ev": 5.39}, {"from_charge": "−1", "to_charge": "0", "above_valence_edge_in_hse06_ev": 1.67, "below_conduction_edge_in_hse06_ev": 3.89}], "u_by_charge_in_hse06_ev": {"+1": -1.15, "0": 2.4}, "states_in_hse06": [{"charge": "+2", "unpaired_electrons": 0, "lowest_of_the_charges_tried_at_fermi_levels": "below 2.65 eV", "formation_energy_in_r2scan_ev": 2.7, "correction_included_in_hse06_ev": 1.1, "bonds_of_the_added_As": "O at 1.67, O at 1.68, O at 1.76, O at 1.80, O at 1.87 Å", "unpaired_electrons_tried_in_either_method": [0], "starts": {"HSE06": 1, "r²SCAN": 12}, "largest_force_ev_per_angstrom": 0.037, "relaxed_positions_of_atoms_that_moved_over_0.15_angstrom": {"Al3": [5.81, 9.09, 5.52], "Al5": [10.7, 10.9, 6.66], "Al15": [2.49, 7.52, 3.32], "Al21": [8.18, 10.36, 7.13], "Al26": [5.18, 6.38, 4.07], "Al29": [2.89, 9.51, 5.9], "Al30": [7.46, 7.68, 3.41], "O44": [8.25, 8.59, 6.96], "O46": [5.83, 8.03, 4.1], "O48": [8.07, 9.23, 3.95], "O56": [6.77, 5.7, 3.53], "O59": [4.46, 10.21, 5.46], "O62": [9.55, 1.91, 7.16], "O66": [7.59, 0.72, 8.55], "O72": [2.86, 7.68, 6.0], "O73": [3.96, 6.57, 2.83], "O79": [1.55, 6.39, 4.31], "O83": [0.37, 3.0, 5.32], "O85": [5.73, 7.9, 6.78], "O86": [1.42, 0.42, 5.9], "O94": [9.29, 10.46, 5.66], "O96": [1.05, 7.23, 7.79], "O99": [6.62, 0.2, 5.77], "O105": [3.23, 9.59, 7.73], "O109": [10.38, 9.98, 8.06]}}, {"charge": "+1", "unpaired_electrons": 1, "carriers": "on or beside the defect", "formation_energy_in_r2scan_ev": 4.93, "correction_included_in_hse06_ev": 0.29, "bonds_of_the_added_As": "O at 1.70, O at 1.70, O at 1.85, O at 1.97, O at 2.27 Å", "atoms_with_most_spin": [{"atom": "As110", "spin": 0.41}, {"atom": "O96", "spin": 0.16, "from_the_added_atom_angstrom": 2.0, "bonds": "Al at 1.80, Al at 1.80, As at 1.97 Å"}, {"atom": "O82", "spin": 0.13, "from_the_added_atom_angstrom": 2.3, "bonds": "Al at 1.79, Al at 1.80, Al at 2.03, As at 2.27 Å"}, {"atom": "O79", "spin": 0.11, "from_the_added_atom_angstrom": 1.8, "bonds": "Al at 1.77, Al at 1.78, As at 1.85 Å"}], "other_minima": [{"uncorrected_energy_over_this_in_hse06_ev": 0.14, "unpaired_electrons": 1}], "unpaired_electrons_tried_in_either_method": [1], "starts": {"HSE06": 2, "r²SCAN": 19}, "largest_force_ev_per_angstrom": 0.03, "relaxed_positions_of_atoms_that_moved_over_0.15_angstrom": {"Al5": [10.82, 11.07, 6.43], "Al6": [1.11, 4.74, 4.42], "Al10": [3.99, 3.89, 6.02], "Al12": [8.5, 2.54, 2.78], "Al15": [2.56, 7.54, 3.23], "Al25": [4.27, 6.38, 0.96], "Al26": [5.13, 6.29, 3.97], "Al34": [9.11, 2.8, 5.86], "Al37": [0.68, 8.7, 8.87], "Al42": [5.09, 6.27, 7.07], "Al43": [9.18, 5.48, 5.14], "O45": [2.72, 9.15, 3.89], "O50": [1.51, 4.29, 2.72], "O51": [4.32, 4.62, 7.6], "O52": [2.37, 3.82, 5.22], "O54": [4.71, 5.51, 5.42], "O56": [6.7, 5.72, 3.37], "O62": [8.98, 1.76, 7.25], "O64": [9.93, 4.65, 3.81], "O72": [3.07, 7.75, 5.91], "O73": [3.91, 6.46, 2.71], "O79": [1.62, 6.44, 4.25], "O82": [0.12, 5.31, 6.1], "O83": [0.19, 2.2, 5.77], "O93": [9.23, 0.99, 0.15], "O96": [1.02, 7.24, 7.88], "O98": [9.94, 2.96, 1.89], "O101": [5.55, 5.07, 0.78], "O104": [8.64, 5.01, 0.86], "O109": [10.47, 10.14, 7.89], "As110": [1.5, 7.11, 5.97]}}, {"charge": "0", "unpaired_electrons": 0, "carriers": "on or beside the defect", "lowest_of_the_charges_tried_at_fermi_levels": "above 2.65 eV and below 4.47 eV", "formation_energy_in_r2scan_ev": 6.15, "bonds_of_the_added_As": "O at 1.73, O at 1.80, O at 1.90, O at 2.29, Al at 2.62 Å", "other_minima": [{"uncorrected_energy_over_this_in_hse06_ev": 0.07, "unpaired_electrons": 0}], "unpaired_electrons_tried_in_either_method": [0, 2], "starts": {"HSE06": 2, "r²SCAN": 48}, "largest_force_ev_per_angstrom": 0.016, "relaxed_positions_of_atoms_that_moved_over_0.15_angstrom": {"Al5": [11.08, 10.07, 6.31], "Al8": [9.18, 8.48, 5.41], "Al15": [2.54, 7.53, 3.36], "Al20": [0.4, 5.55, 7.8], "Al21": [8.57, 10.49, 7.26], "Al23": [7.91, 0.49, 4.32], "Al25": [4.25, 6.42, 0.99], "Al26": [5.13, 6.34, 4.01], "Al29": [3.22, 9.52, 5.71], "Al30": [7.35, 7.52, 3.44], "Al31": [3.24, 5.29, 8.94], "Al35": [0.62, 8.96, 1.18], "Al37": [0.62, 8.58, 9.03], "Al43": [9.0, 5.35, 5.07], "O45": [2.7, 9.23, 3.87], "O56": [6.66, 5.78, 3.33], "O67": [8.33, 4.25, 6.29], "O70": [10.63, 7.83, 10.33], "O72": [3.23, 7.74, 5.6], "O73": [3.9, 6.51, 2.75], "O75": [11.07, 8.38, 5.63], "O77": [9.48, 9.0, 1.48], "O78": [8.29, 2.21, 4.63], "O79": [1.59, 6.32, 4.29], "O80": [1.66, 4.52, 8.43], "O82": [-0.03, 5.27, 6.01], "O84": [1.76, 7.78, 1.84], "O87": [7.45, 7.43, 1.67], "O94": [9.54, 10.32, 5.49], "O96": [0.97, 7.18, 8.12], "O99": [6.88, 0.33, 5.9], "O102": [5.8, 0.97, 3.09], "As110": [1.79, 6.86, 6.0]}}, {"charge": "−1", "unpaired_electrons": 1, "carriers": "on or beside the defect", "lowest_of_the_charges_tried_at_fermi_levels": "above 4.47 eV", "formation_energy_in_r2scan_ev": 9.72, "correction_included_in_hse06_ev": 0.0, "bonds_of_the_added_As": "O at 1.81, O at 1.91, O at 1.99, Al at 2.50 Å", "atoms_with_most_spin": [{"atom": "As110", "spin": 0.48}], "unpaired_electrons_tried_in_either_method": [1], "starts": {"HSE06": 2, "r²SCAN": 45}, "largest_force_ev_per_angstrom": 0.023, "relaxed_positions_of_atoms_that_moved_over_0.15_angstrom": {"Al3": [5.47, 8.85, 5.35], "Al5": [10.9, 10.22, 6.37], "Al6": [1.29, 4.87, 4.66], "Al9": [1.25, 6.3, 0.86], "Al15": [2.72, 7.65, 3.43], "Al16": [2.23, 0.24, 2.81], "Al20": [0.44, 5.45, 7.74], "Al21": [8.27, 10.6, 7.13], "Al25": [4.32, 6.4, 1.0], "Al26": [5.15, 6.54, 4.08], "Al30": [7.53, 7.55, 3.39], "Al34": [9.22, 2.7, 5.85], "Al35": [0.74, 8.89, 1.14], "Al37": [0.7, 8.53, 9.0], "Al43": [9.07, 5.36, 5.08], "O45": [2.36, 9.33, 3.93], "O46": [5.98, 8.15, 3.87], "O47": [5.01, 7.8, 0.26], "O48": [8.22, 9.17, 3.87], "O50": [1.34, 4.34, 2.95], "O56": [6.66, 5.86, 3.34], "O59": [4.52, 10.33, 5.34], "O67": [8.39, 4.27, 6.28], "O70": [10.76, 7.72, 10.28], "O72": [3.92, 7.85, 4.99], "O73": [3.99, 6.52, 2.73], "O75": [10.8, 8.52, 5.65], "O76": [1.84, 2.31, 0.99], "O79": [1.67, 6.59, 4.41], "O82": [0.09, 5.3, 5.96], "O83": [0.25, 2.7, 5.46], "O84": [1.87, 7.75, 1.87], "O86": [1.54, 0.34, 5.89], "O87": [7.55, 7.34, 1.6], "O96": [0.94, 7.13, 7.96], "O98": [9.9, 3.02, 1.77], "O101": [5.56, 5.06, 0.77], "O108": [1.72, 9.42, 10.19], "O109": [10.59, 9.99, 8.03], "As110": [1.7, 7.39, 6.14]}}]}